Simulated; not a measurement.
{"formula": "C5H4O3", "space_group": "P2_1/c", "property": "band gap", "method": {"name": "HSE06, without phonons or spin–orbit coupling, but for the values that name the coupling", "program": "dft", "known_error": "In our tests on crystals of molecules or rare-gas atoms, HSE06's gap was 2 to 4.6 eV narrower than our G₀W₀'s and 3.8 narrower than one measured band gap, though 0.3 above one edge of absorption."}, "notes": ["HSE06's band edges were sought on its k-mesh, at points where the ground state's bands lie at or near their edges, and where its own levels pointed to a narrower gap. So a place that symmetry doesn't fix is usually taken from those bands, and is only rough.", "Coordinates of k are in the reciprocal axes of the conventional cell."], "values": {"band_gap_eV": 4.58, "gap_type": "indirect", "valence_top_at": "zone-boundary point k = (0.5, 0, 0)", "conduction_bottom_at": "near k = (0, 0.21, 0)", "least_direct_gap_eV": 4.64, "least_direct_gap_at": "zone-boundary point k = (0.5, 0, 0)", "band_gap_with_spin_orbit_eV": 4.58}, "structure": {"cell": {"a": 5.001, "b": 5.793, "c": 15.622, "beta": 87.68}, "sites": [["C", "4e", 0.0198, 0.2205, 0.3811], ["C", "4e", 0.0518, 0.5521, 0.622], ["C", "4e", 0.1512, 0.5997, 0.175], ["C", "4e", 0.2267, 0.1223, 0.4327], ["C", "4e", 0.3117, 0.7383, 0.7082], ["H", "4e", 0.0222, 0.6011, 0.4082], ["H", "4e", 0.1481, 0.0828, 0.6888], ["H", "4e", 0.4665, 0.7428, 0.7541], ["H", "4e", 0.4964, 0.697, 0.99], ["O", "4e", 0.2537, 0.5251, 0.6755], ["O", "4e", 0.2687, 0.5881, 0.9349], ["O", "4e", 0.3606, 0.2253, 0.9761]], "relaxed_in": "r²SCAN+rVV10", "starting_structure": "a measured one from the Crystallography Open Database"}, "ground_state": {"method": "r²SCAN+rVV10", "program": "dft", "energy_above_hull_meV_per_atom": 250, "band_gap_eV": 3.73, "magnetic_order": "none"}, "notes_on_the_results": {"notes": ["Spin–orbit coupling doesn't change the gap in r²SCAN on this structure, and so is taken not to change HSE06's.", "The remaining notes are on the crystal's structure and ground state.", "Its volume ends 9% smaller than in the measured structure from which it began. The calculation leaves out thermal and zero-point expansion."]}, "run_times": {"this_property": ["HSE06 single point with band energies (48 atoms, 12 k-points, bands at 7 k-points): 21 s on 16 vCPUs (Intel Xeon).", "r²SCAN single point, 2 runs (48 atoms): 4 s (24 k-points) and 11 s (100 k-points) on 16 vCPUs (AMD EPYC).", "r²SCAN single point with band energies, 2 runs (48 atoms, 24 k-points): 6 s (bands at 19 k-points) and 8 s (bands at 60 k-points) on 16 vCPUs (AMD EPYC).", "r²SCAN+SOC single point with band energies (48 atoms, 24 k-points, with a search for the band edges over many further k-points): 15 s on 16 vCPUs (Intel Xeon).", "Together these used 17 vCPU-minutes.", "Of these, the runs added for a study of the band edges with spin–orbit coupling (methods run: r²SCAN, r²SCAN+SOC) used 12 vCPU-minutes.", "A calculation may also rest on runs that weren't added for it."]}}